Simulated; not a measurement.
{"formula": "AlNSBr3", "space_group": "P2_1/c", "property": "orbital make-up of the electronic states", "method": {"name": "r²SCAN+rVV10, with Löwdin's projections of the states", "program": "our DFT code", "known_error": "In our tests on 61 crystals, our DFT code and VASP agreed within 0.05 eV on a centre and 1 point on a share nine times in ten, but another choice of orbitals often changes a share by 10 to 60% of itself, and typically moves a centre by 0.1 eV, or by 0.3 for an early metal's d and 0.7 for a metal's p."}, "notes": ["Our DFT code projects the states on free atoms' orbitals, made orthogonal by Löwdin's method, and our own script averages over energy, so counts and shares are approximate.", "A shell's centre is the mean energy of the middle 80% of its filled states, over all its element's atoms, and its marks are the means around their 10% and 90% points. Its count includes its share of the bonds, so a formally empty shell has one too.", "What a shell has below the lowest energy that is counted, as in the 2s bands of N, O and F, is left out, so its count can be short.", "Energies are from the valence-band top, and states are counted down to −12 eV. A shell may have gaps between its marks, so its centre is a mean and needn't be a level. Weight in a distant band can pull a mark far out, and the centre too.", "The shares of the highest filled and the lowest empty state are means over any states that are degenerate with them. Those within 0.3 eV can differ, since a flatter band nearby can outweigh that state.", "The rest of the states lies in shells that aren't named, such as most elements' outer s, or in no orbital, as between the atoms.", "These states are calculated without spin–orbit coupling, which would split Br 4p."], "caution": "The crystal's structure or ground state is in some doubt; see the notes after the results.", "structure": {"cell": {"a": 7.477, "b": 9.807, "c": 9.728, "beta": 115.3}, "sites": [["Al", "4e", 0.2273, 0.1296, 0.3391], ["N", "4e", 0.0985, 0.0441, 0.4524], ["S", "4e", 0.145, 0.5304, 0.1173], ["Br", "4e", 0.0642, 0.6691, 0.3726], ["Br", "4e", 0.3733, 0.1743, 0.9538], ["Br", "4e", 0.4115, 0.5334, 0.7903]], "relaxed_in": "r²SCAN+rVV10", "starting_structure": "a measured one from the Crystallography Open Database"}, "values": {"filled_shells": {"Al 3p": {"electrons_per_atom": 1.0, "centre_eV": -2.77, "lower_mark_eV": -6.1, "upper_mark_eV": -1.2}, "N 2p": {"electrons_per_atom": 3.7, "centre_eV": -5.21, "lower_mark_eV": -8.7, "upper_mark_eV": -1.9}, "S 3p": {"electrons_per_atom": 3.0, "centre_eV": -4.47, "lower_mark_eV": -8.2, "upper_mark_eV": -1.4}, "Br 4p": {"electrons_per_atom": 5.4, "centre_eV": -1.42, "lower_mark_eV": -3.2, "upper_mark_eV": -0.3}}, "shares_within_0.3_eV_of_the_valence_band_top_percent": {"Br 4p": 96, "S 3p": 2, "Al 3p": 1, "N 2p": 1, "the rest": 1}, "shares_within_0.3_eV_of_the_conduction_band_bottom_percent": {"S 3p": 52, "N 2p": 40, "Br 4p": 4, "Al 3p": 1, "the rest": 4}, "shares_of_the_highest_filled_state_percent": {"Br 4p": 97, "N 2p": 1, "Al 3p": 1, "the rest": 1}, "shares_of_the_lowest_empty_state_percent": {"S 3p": 52, "N 2p": 39, "Br 4p": 3, "Al 3p": 1, "the rest": 4}}, "ground_state": {"method": "r²SCAN+rVV10", "program": "our DFT code", "energy_above_hull_meV_per_atom": 146, "magnetic_order": "none"}, "notes_on_the_results": {"notes": ["The remaining notes are on the crystal's structure and ground state.", "In our tests on crystals of molecules, so narrow a gap in r²SCAN+rVV10 was typically 25 to 40% narrower than HSE06's, which may itself be too narrow."]}, "run_times": {"this_property": ["Our DFT code, r²SCAN+rVV10 single point with density of states (24 atoms, 36 k-points, 336-point k-mesh for the density of states): 96 s on 16 vCPUs (Intel Xeon)."]}}